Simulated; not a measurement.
{"formula": "ZnAlSbTe", "space_group": "R3m", "property": "point defect", "of": {"defect": "Fe on Zn's site"}, "method": {"name": "r²SCAN+rVV10 supercell at one k-point, searched from several starting structures in PBEsol, corrected for its size, and set against HSE06's band edges", "program": "VASP 6.6.1, with our DFT code for the band edges and the permittivity, and pydefect 0.10.1 for the correction", "known_error": "Twenty-nine levels of Ti to Cu, nearly all in tetrahedral semiconductors, were 0.2 eV from measured ones on average, but both in gaps of over 3.5 eV were 0.8 too high; formation energies were 0.5 eV off for Schottky and Frenkel pairs, nearly all in halides, and a like calculation of neutral oxygen vacancies was 0.8 eV off."}, "notes": ["Charges from +2 to −4 were calculated, in a supercell of 48 atoms whose images lie 11.5 Å apart. There, at one mean-value k-point, away from Γ, VASP relaxed 37 defect structures with PBEsol, and then, with r²SCAN+rVV10, the best at each charge that the defect held. A relaxation stops, often at its first step in the second functional, once it is predicted to gain under 4 meV more in the first or 8 meV in the second, and that gain is counted. One that runs out of steps may have up to 50 meV left. The size correction (after Kumagai and Oba) uses a static permittivity of 11.0 to 11.2 by axis.", "Where Fe has a partly filled d or f shell, its levels are less sure, since r²SCAN misplaces such a shell.", "The remaining notes are on the crystal's structure and ground state.", "The gap in r²SCAN+rVV10 is typically 20 to 30% too narrow, by our tests.", "With spin–orbit coupling a gap in r²SCAN+rVV10 is usually too narrow, so it needn't be nearer the real one than the gap without."], "caution": "Some of these results are doubtful; see the notes after them.", "structure": {"cell": {"a": 4.33, "c": 21.197}, "sites": [["Zn", "3a", 0, 0, 0], ["Al", "3a", 0, 0, 0.4969], ["Sb", "3a", 0, 0, 0.1229], ["Te", "3a", 0, 0, 0.6225]], "relaxed_in": "r²SCAN+rVV10", "starting_structure": "a calculated one from the Alexandria database"}, "values": {"host_band_gap_eV": 2.05, "stable_charges": [1, 0, -1], "transition_levels": [{"charges": "+1/0", "above_valence_band_eV": 0.09, "below_conduction_band_eV": 1.96}, {"charges": "0/-1", "above_valence_band_eV": 1.16, "below_conduction_band_eV": 0.89}], "formation_energy_with_fermi_level_at_valence_band_top_eV": {"+1": 0.93, "0": 1.02, "-1": 2.18, "-2": 4.77}, "formation_energy_with_fermi_level_in_mid_gap_eV": 1.02, "growth_for_these_energies": {"favours_the_defect": "most", "chemical_potentials_from_elements_at_0_K_eV": {"Fe": -0.1, "Zn": -0.45}, "in_equilibrium_with": ["the phases into which the crystal would decompose, in its place", "elemental Sb", "solid AlSb from the Materials Project", "solid ZnTe from the Materials Project", "solid Fe₂Al from Alexandria", "solid ZnAl₂Te₄ from the Materials Project"]}, "unpaired_electrons": {"+1": 5, "0": 4, "-1": 3}, "capture_of_a_carrier": {"charge_before": -1, "captures": "hole", "zero_phonon_line_eV": 1.16, "relaxation_energy_eV": 0.09, "mean_phonon_energy_meV": null, "huang_rhys_factor": null, "classical_barrier_to_nonradiative_capture_eV": null, "emission_peak_if_radiative_eV": 1.07, "emission_width_at_300_K_eV": 0.16}}, "ground_state": {"method": "r²SCAN+rVV10", "program": "our DFT code", "energy_above_hull_meV_per_atom": 9, "magnetic_order": "none"}, "notes_on_the_results": {"notes": ["Aligned by the mean electrostatic potential, HSE06's valence-band top lies 0.22 eV below r²SCAN+rVV10's, and its conduction-band bottom 0.21 eV above r²SCAN+rVV10's, whose gap is 1.62 eV with the supercell's settings. These values leave out spin–orbit coupling, which narrows the ground state's gap by 0.22 eV. Unless it is said below, a deep level stays put while those edges move, so its depth changes by that edge's shift.", "At a charge of 0, with four unpaired electrons and 94% of the atoms' spin on one Fe, it has 1 Sb at 2.63 Å and 3 Te at 2.65 Å, where Zn had 1 Sb at 2.60 Å and 3 Te at 2.67 Å. At a charge of −1, with three unpaired electrons and 98% of the atoms' spin on one Fe, it has 1 Sb at 2.61 Å and 3 Te at 2.61 Å, where Zn had 1 Sb at 2.60 Å and 3 Te at 2.67 Å. At a charge of +1, with five unpaired electrons and 84% of the atoms' spin on one Fe, it has 3 Te at 2.63 Å and 1 Sb at 2.64 Å, where Zn had 1 Sb at 2.60 Å and 3 Te at 2.67 Å.", "These energies put the crystal 9 meV per atom above its competing phases of other formulas, which is within the functional's error, so it is taken as level with them, which narrows the chemical potentials' range or fixes them.", "At a charge of −1 the defect can capture a hole from the valence-band top, which frees 1.16 eV. The atoms then move, by 1.5 amu^½ Å in mass-weighted distance, and give 0.09 eV to phonons, so the emission peaks at 1.07 eV. Of that relaxation, 0.04 eV is the correction for the cell's size, mostly for the ions' polarisation beyond it. The motion and its forces are only those within the cell. They relax too little within the cell for the phonons' energy to be told from noise, but by a classical estimate the band is 0.16 eV wide at half its height at 300 K. As it came, that energy is 24 meV, for a Huang–Rhys factor of 3.7, which is only for information. The two states' parabolas cross 3.2 eV up, which is the classical barrier to capture without light. Any error in HSE06's gap passes into these energies. This isn't the light of a transition within Fe's own d or f shells, which wasn't calculated. With so little relaxation the barrier can't be told from noise either. In our tests in GaN, this method's emission peaks were 0.15 to 0.9 eV too low.", "With the Fermi level at the valence-band top, the formation energy is 2.65 eV at a charge of +2 and 11.34 eV at −4. By these runs those charges are never stable, and in a larger cell the defect may not keep them.", "The level (+1/0) lies inside r²SCAN's own valence band, and would leave the gap if it moved with that edge to HSE06's. The level (+1/0) lies so near the valence-band top that the charge +1 may not be stable. An electron that might trap itself beside it wasn't sought. Only the nearest neighbours are listed, so longer bonds may be left out."]}, "run_times": {"this_property": ["Our DFT code, r²SCAN single point, 2 runs (4 atoms): 4 s (108 k-points) and 7 s (392 k-points) on 4 vCPUs (Intel Xeon 6975P-C).", "Our DFT code, r²SCAN single point with band energies, 3 runs (4 atoms): from 6 s (196 k-points, bands at 4 k-points) to 7 s (108 k-points, bands at 9 k-points) on 4 vCPUs, summing to 20 s.", "Our DFT code, HSE06 single point (4 atoms, 108 k-points): 27 s on 16 vCPUs (AMD EPYC).", "Our DFT code, r²SCAN DFPT Γ-point phonons, permittivity and Born charges with their ground state (4 atoms, 196 k-points, further k-points of its own for the field's response): 30 s on 16 vCPUs (AMD EPYC).", "pydefect, finite-size charge corrections, 40 runs: 2 to 3 s each on 4 vCPUs (AMD EPYC), summing to 83 s.", "Its runs, timed or not, include those on the perfect crystal, and any on an element, but not those behind its hull of competing phases."]}}